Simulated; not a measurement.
{"formula": "Cu4CdZnSn2S8", "space_group": "P-42m", "property": "Bader charges", "method": {"name": "r²SCAN, with Bader's analysis of the density", "program": "our DFT code", "known_error": "In our tests on over 100 crystals, our DFT code's and VASP's mean charges of an element differed by 0.01 e in the median, and by about 0.3 e at most, in perchlorates, where our DFT code's match a calculation with all the electrons."}, "notes": ["A Bader charge is not an oxidation state: in a salt it's usually smaller, and in an alloy it also counts how the atoms share the space.", "Our own script averages the atoms' charges, and gives any maximum of the density on a bond between two like atoms of a non-metal or metalloid to those atoms.", "The values leave out spin–orbit coupling.", "The remaining notes are on the crystal's structure and ground state.", "The ground state's two gaps alone don't show whether spin–orbit coupling has inverted the bands.", "r²SCAN puts Cu's and Ag's filled d levels too high, so such a compound's gap is typically 0.6 to 1.1 eV too narrow, and can close."], "values": {"mean_charges_e": {"Cu": 0.54, "Cd": 0.91, "Zn": 0.95, "Sn": 1.52, "S": -0.88}, "mean_basin_volumes_Å3": {"Cu": 14.0, "Cd": 19.5, "Zn": 13.5, "Sn": 18.8, "S": 25.2}}, "structure": {"cell": {"a": 5.488, "c": 10.894}, "sites": [["Cu", "4m", 0, 0.5, 0.256], ["Cd", "1a", 0, 0, 0], ["Zn", "1b", 0.5, 0.5, 0.5], ["Sn", "1c", 0, 0, 0.5], ["Sn", "1d", 0.5, 0.5, 0], ["S", "4n", 0.2569, 0.2569, 0.142], ["S", "4n", 0.2558, 0.2558, 0.6303]], "relaxed_in": "r²SCAN", "starting_structure": "a calculated one from the Materials Project"}, "ground_state": {"method": "r²SCAN", "program": "our DFT code", "energy_above_hull_meV_per_atom": 10, "magnetic_order": "none"}, "run_times": {"this_property": ["Our DFT code, r²SCAN single point with Bader charges (16 atoms, 128 k-points): 32 s on 4 vCPUs (AMD EPYC)."]}}